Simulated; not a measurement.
{"formula": "KYZnSe3", "space_group": "Cmcm", "property": "spin–orbit splittings at the band edges", "method": {"name": "r²SCAN with spin–orbit coupling", "program": "dft", "known_error": "In our tests on 11 semiconductors with no atom heavier than tellurium, r²SCAN's split-off energies were typically 5% under the measured ones (in Carrier and Wei, arXiv:cond-mat/0403409), while its gaps are usually too narrow, and its spin splittings have had only one test against measurement (Sakano et al., arXiv:1205.3005)."}, "notes": ["The bands, and so the gap, were made self-consistent with spin–orbit coupling, with no atom moved.", "The crystal has an inversion, which with time reversal keeps every level twofold, so no band's spins are split.", "Coordinates of k are in the reciprocal axes of the conventional cell.", "The remaining notes are on the crystal's structure and ground state.", "The gap in r²SCAN+rVV10 is typically 20 to 30% too narrow, by our tests."], "caution": "Some of these results are doubtful; see the notes after them.", "structure": {"cell": {"a": 4.098, "b": 14.406, "c": 10.875}, "sites": [["K", "4c", 0, 0.2536, 0.25], ["Y", "4a", 0, 0, 0], ["Zn", "4c", 0, 0.5381, 0.25], ["Se", "4c", 0, 0.9339, 0.25], ["Se", "8f", 0, 0.3703, 0.5633]], "relaxed_in": "r²SCAN+rVV10", "starting_structure": "a calculated one from the Alexandria database"}, "values": {"r²SCAN_gap_without_the_coupling_eV": 2.54, "r²SCAN_gap_with_the_coupling_eV": 2.46, "valence_top_at": "Γ", "conduction_bottom_at": "zone-boundary point k = (0, 1, 0)", "valence_spin_splitting_meV": 0, "valence_spin_splitting_coefficient_α_eV_Å": 0, "conduction_spin_splitting_meV": 0, "conduction_spin_splitting_coefficient_α_eV_Å": 0}, "ground_state": {"method": "r²SCAN+rVV10", "program": "dft", "energy_above_hull_meV_per_atom": 19, "magnetic_order": "none"}, "notes_on_the_results": {"notes": ["Without the coupling, the valence edge at Γ has three levels within 185 meV. With it, the second pair of levels there lies 143 meV lower than the first, and the third 235 meV lower. The closest fit to one threefold level has a split-off energy of 113 meV. That doesn't count as a value, since without the coupling another level lies only 6.4 meV beyond them, and may be among those pairs.", "Without the coupling, the conduction edge isn't a threefold level that lies clear of the other bands, so it gets no split-off energy."]}, "run_times": {"this_property": ["r²SCAN single point, 2 runs (12 atoms): 11 s (48 k-points) and 20 s (144 k-points) on 4 vCPUs (Intel Xeon).", "r²SCAN single point with band energies (12 atoms, 48 k-points, bands at 52 k-points): 5 s on 16 vCPUs (AMD EPYC).", "r²SCAN single point with band energies (12 atoms, 48 k-points, bands at 8 k-points): 16 s on 4 vCPUs (Intel Xeon).", "r²SCAN+SOC single point with band energies (12 atoms, 48 k-points, with a search for the band edges over many further k-points): 27 s on 16 vCPUs (Intel Xeon).", "Together these used 12 vCPU-minutes."]}}